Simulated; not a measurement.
{"formula": "Cr3C2", "space_group": "Pnma", "property": "relaxed structure and ground state", "method": {"name": "r²SCAN0", "program": "dft", "in_general": "The crystal is relaxed with density functional theory in a plane-wave PAW code, using r²SCAN0, a hybrid of r²SCAN with a quarter of exact exchange, with spin. DFT starts from a learned potential's guess (PET-MAD or PET-OMat) where that lies near the starting structure, and from the starting structure too where the guess goes far. A few collinear magnetic orders are tried wherever a moment survives, and the relaxation keeps the starting symmetry unless such an order lowers it. All this is at 0 K, for perfectly ordered crystals, without zero-point energy, spin–orbit coupling, a Hubbard U or long-range dispersion forces. Here r²SCAN relaxes each crystal first and searches its magnetic orders. r²SCAN0 then relaxes it again on a coarser k-mesh, and its energy is corrected to the usual mesh by the change that r²SCAN shows between the two. In HSE06, where we tested it, that leaves an error of about 2 meV per atom in an insulator, and up to 20 in a metal. Where both functionals give a crystal no moments and a gap of over 0.15 eV, and r²SCAN shows that the coarser mesh displaces its structure, that is corrected in the same way."}, "notes": ["r²SCAN0 began from r²SCAN's result, and ran on a coarser k-mesh. Its energy is corrected to the usual mesh by the change that r²SCAN shows between the two, which in a metal leaves it uncertain by 5 to 20 meV per atom."], "caution": "Some of these results are doubtful; see the notes after them.", "structure": {"cell": {"a": 5.912, "b": 2.874, "c": 11.633}, "sites": [["Cr", "4c", 0.0352, 0.25, 0.0959], ["Cr", "4c", 0.1737, 0.25, 0.7245], ["Cr", "4c", 0.3663, 0.25, 0.926], ["C", "4c", 0.0949, 0.25, 0.2869], ["C", "4c", 0.2295, 0.25, 0.5427]], "relaxed_in": "r²SCAN0", "starting_structure": "a measured one from the Crystallography Open Database", "before_relaxation": {"space_group": "Pnma", "cell": {"a": 5.533, "b": 2.829, "c": 11.472}, "sites": [["Cr", "4c", 0.0163, 0.25, 0.0983], ["Cr", "4c", 0.1808, 0.25, 0.7265], ["Cr", "4c", 0.3691, 0.25, 0.9313], ["C", "4c", 0.0993, 0.25, 0.2939], ["C", "4c", 0.2404, 0.25, 0.5469]]}}, "values": {"volume_Å3_per_atom": 9.88, "density_g_per_cm3": 6.05, "formation_energy_eV_per_atom": 0.33, "band_gap_eV": 0.0, "magnetic_order": "antiferromagnetic", "net_spin_moment_μB_per_formula_unit": 0.0, "largest_atomic_spin_moment_μB": 2.67}, "measured": ["Measured at an unlisted temperature: a = 5.533 Å, b = 2.829 Å and c = 11.472 Å (Acta Chemica Scandinavica, 1969; COD 9009906). The relaxed volume is 10.1% larger. In the measured cell, the relaxed fractional coordinates put every atom within 0.11 Å of its measured place."], "notes_on_the_results": {"notes": ["Relaxed Cr₃C₂: space group Pnma, 20 atoms in the primitive cell, 9.88 Å³ per atom, 6.05 g/cm³", "Neighbours: Cr1 has 4 C (2 at 2.09, 1 at 2.25 and 1 at 2.42 Å) and 11 Cr at 2.69 to 2.87 Å [1 more C at 2.94 Å]. Cr2 has 5 C (2 at 2.11, 1 at 2.14 and 2 at 2.15 Å) and 10 Cr at 2.52 to 3.02 Å. Cr3 has 5 C (2 at 2.06 and 3 at 2.18 Å) and 9 Cr at 2.52 to 2.87 Å. C1 has 7 Cr at 2.11 to 2.25 Å. C2 has 7 Cr at 2.06 to 2.42 Å.", "Formation energy: 0.330 eV per atom, from antiferromagnetic bcc Cr (space group Im-3m) and graphite (space group P6_3/mmc).", "Magnetism: antiferromagnetic, with no net moment. Spins are parallel out to 2.61 Å, and opposed in all of the Cr1–Cr1 pairs at 2.69 Å and in all of the Cr1–Cr2 pairs at 2.69 Å. The spins form alternating (010) layers, 1.4 Å apart. The moments within atomic spheres, whose radii are about 0.4 of each atom's shortest bond and so grow with it, are Cr1 ±2.67, Cr2 ±2.40, Cr3 ±2.25, C1 ±0.32, C2 ±0.25 μB. This order is the lowest that a search in r²SCAN found from 76 collinear starts. In r²SCAN itself, the best order with opposed spins lies 50 meV per Cr below parallel spins.", "The d or f electrons can settle in several states. Started with a U on them, they end 31 meV per atom lower than from the usual start, before r²SCAN0 moves any atom, and that state is given. The U itself isn't in the result. In a magnetic alloy or element, r²SCAN0 has several states of the d orbitals, and one of lower symmetry may lie below this one. In our tests in HSE06 one did in four of eight such metals, by 0.04 to 0.21 eV per atom.", "r²SCAN had relaxed the crystal to 8.91 Å³ per atom.", "Band gap (r²SCAN0): none, so it is a metal."], "on_the_method": {"caveats": ["The U itself isn't in the result. In a magnetic alloy or element, r²SCAN0 has several states of the d orbitals, and one of lower symmetry may lie below this one. In our tests in HSE06 one did in four of eight such metals, by 0.04 to 0.21 eV per atom."]}}, "run_times": {"this_calculation": ["r²SCAN single point, 3 runs (20 atoms): from 35 s (200 k-points, light settings) to 2.5 min (48 k-points, spin-polarised) on 4 vCPUs, summing to 4.4 min.", "r²SCAN single point, 82 runs: from 19 s (20 atoms, 180 k-points, spin-polarised, light settings) to 10 min (40 atoms, 100 k-points, spin-polarised, light settings) on 16 vCPUs, summing to 2.9 h.", "r²SCAN relaxation, 5 runs (20 atoms): from 72 s (252 k-points, 7 steps) to 18 min (200 k-points, spin-polarised, 12 steps) on 16 vCPUs, summing to 38 min.", "r²SCAN relaxation, with its SCF unconverged (20 atoms, 200 k-points, spin-polarised, 2 steps): 4.7 min on 16 vCPUs (AMD EPYC).", "r²SCAN0 single point, 4 runs (20 atoms, 135 k-points, spin-polarised): 10 to 52 min each on 32 vCPUs, summing to 1.9 h.", "r²SCAN0 single point (20 atoms, 135 k-points): 4.2 min on 16 vCPUs (AMD EPYC).", "r²SCAN0 relaxation, 2 runs (20 atoms, 135 k-points, spin-polarised): 47 min (9 steps) and 85 min (10 steps) on 32 vCPUs.", "r²SCAN0 relaxation (20 atoms, 72 k-points, spin-polarised, 4 steps): 27 min on 16 vCPUs (AMD EPYC).", "Together these used 197 vCPU-hours."]}}